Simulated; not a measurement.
{"formula": "MgCuAl3", "space_group": "P2_1/m", "property": "Bader charges", "method": {"name": "r²SCAN, with Bader's analysis of the density", "program": "our DFT code", "known_error": "In our tests on over 100 crystals, our DFT code's and VASP's mean charges of an element differed by 0.01 e in the median, and by about 0.3 e at most, in perchlorates, where our DFT code's match a calculation with all the electrons."}, "notes": ["Sites are numbered by element in the order of the structure's list, and are given only where an element's atoms differ by 0.05 e or more.", "A Bader charge is not an oxidation state: in a salt it's usually smaller, and in an alloy it also counts how the atoms share the space.", "Our own script averages the atoms' charges, and gives any maximum of the density on a bond between two like atoms of a non-metal or metalloid to those atoms.", "Electrons between the atoms, as in an electride, count as an atom's unless the density has a maximum there."], "structure": {"cell": {"a": 6.848, "b": 3.057, "c": 8.041, "beta": 108}, "sites": [["Mg", "2e", 0.1532, 0.25, 0.1631], ["Cu", "2e", 0.4916, 0.25, 0.7501], ["Al", "2e", 0.0868, 0.25, 0.6487], ["Al", "2e", 0.6699, 0.25, 0.5051], ["Al", "2e", 0.6791, 0.25, 0.0786]], "relaxed_in": "r²SCAN", "starting_structure": "a calculated one from the Alexandria database"}, "values": {"mean_charges_e": {"Mg": 1.5, "Cu": -2.21, "Al": 0.23}, "charges_of_unlike_sites_e": {"Al1": -0.14, "Al2": 0.62, "Al3": 0.22}, "mean_basin_volumes_Å3": {"Mg": 6.8, "Cu": 23.4, "Al": 16.6}}, "ground_state": {"method": "r²SCAN", "program": "our DFT code", "energy_above_hull_meV_per_atom": 75, "magnetic_order": "none"}, "notes_on_the_results": {"notes": ["The remaining notes are on the crystal's structure and ground state.", "Another structure of this formula, one from Alexandria in space group Pnma, lies 34 meV per atom below the crystal."]}, "run_times": {"this_property": ["Our DFT code, r²SCAN single point with Bader charges (10 atoms, 540 k-points): 19 s on 16 vCPUs (Intel Xeon)."]}}